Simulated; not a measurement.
{"series": "Rh adatoms on Si(111), with different endings", "what_changes": "the surface's ending", "about": "These values are gathered from the members' own records, and the series may have further members that aren't given here. A pair of members is compared in the methods that have both. The methods disagree on it if two put it in opposite orders, each by more than any stated margin, and it's otherwise too close to tell if one is within that margin. Signs are counted likewise. A percentage is null where the mean size is within the margin. Agreement between methods doesn't show that they're right.", "quantities": [{"quantity": "adsorption energy, in eV", "methods_and_checks": ["Plane-wave PAW in the DFT code. Sites and paths were searched on a learned potential that was corrected to each member's first method, and were converged in every semilocal one, while any hybrid's values are single points. An adsorption energy is from the clean slab and the free atom, and is negative where the atom binds. Against 26 measured adsorption energies of metal atoms, nearly all on metals, r²SCAN+rVV10's median error is 26% (0.53 eV; always guessing the measured median gives 15%), and it binds too strongly in 21. That misses our mark of 10%."], "members": [{"member": "Si(111), with one CH₃ on each top Si atom", "note": "Its own record lists a doubt, and the adatom is only metastable on the surface. A rearranged structure has an adsorption energy of -4.70 eV in r²SCAN+rVV10. The search's lowest site opens no bond of the surface's caps. A separate start, with the atom inside one of the surface's bonds to H, ended with one C–H bond open, 0.67 eV higher in r²SCAN+rVV10. That is only a local minimum, and other such structures, which can be far lower, weren't sought.", "r²SCAN+rVV10": -3.1, "rev-vdW-DF2": -3.402, "PBEsol": -4.292, "HSE06+D3(BJ)": -2.716}, {"member": "Si(111), with one Cl on each top Si atom", "note": "Its own record lists a doubt, and the adatom is only metastable on the surface.", "r²SCAN+rVV10": -4.731, "rev-vdW-DF2": -4.926, "PBEsol": -5.911, "HSE06+D3(BJ)": -4.257}, {"member": "Si(111), with one F on each top Si atom", "note": "Its own record lists a doubt, and the adatom is only metastable on the surface.", "r²SCAN+rVV10": -4.877, "rev-vdW-DF2": -5.074, "PBEsol": -6.067, "HSE06+D3(BJ)": -4.333}, {"member": "Si(111), with one H on each top Si atom", "note": "Its own record lists a doubt, and the adatom is only metastable on the surface. The search's lowest site opens no bond of the surface's caps. A separate start, with the atom inside one of the surface's bonds to H, ended with one Si–H bond open, 1.15 eV higher in r²SCAN+rVV10. That is only a local minimum, and other such structures, which can be far lower, weren't sought.", "r²SCAN+rVV10": -4.577, "rev-vdW-DF2": -4.839, "PBEsol": -5.76, "HSE06+D3(BJ)": -4.052}], "agreement": {"margin": 0.02, "all methods": {"on_each_member's_sign": {"agree": 4, "disagree": 0}, "on_each_pair's_order": {"agree": 6, "disagree": 0}}, "rev-vdW-DF2 against r²SCAN+rVV10": {"on_each_member's_sign": {"agree": 4, "disagree": 0}, "on_each_pair's_order": {"agree": 6, "disagree": 0}, "mean_difference": -0.239, "mean_absolute_difference_as_percent_of_the_mean_size": 5.5, "mean_absolute_difference_in_changes_between_members_as_percent_of_their_mean_size": 7.0}, "PBEsol against r²SCAN+rVV10": {"on_each_member's_sign": {"agree": 4, "disagree": 0}, "on_each_pair's_order": {"agree": 6, "disagree": 0}, "mean_difference": -1.19, "mean_absolute_difference_as_percent_of_the_mean_size": 27.5, "mean_absolute_difference_in_changes_between_members_as_percent_of_their_mean_size": 0.8}, "HSE06+D3(BJ) against r²SCAN+rVV10": {"on_each_member's_sign": {"agree": 4, "disagree": 0}, "on_each_pair's_order": {"agree": 6, "disagree": 0}, "mean_difference": 0.482, "mean_absolute_difference_as_percent_of_the_mean_size": 11.1, "mean_absolute_difference_in_changes_between_members_as_percent_of_their_mean_size": 9.7}}}]}